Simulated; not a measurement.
{"formula": "Mg2Au5Al", "space_group": "Pbam", "property": "relaxed structure and formation energy", "method": {"name": "r²SCAN", "program": "our DFT code", "known_error": "On alloys and other crystals with few anions or none in our tests, it missed measured formation enthalpies by 0.05 eV per atom and volumes by 1.5% on average. Its competing phases and elements may have used any of our builds. Put on one zero, their energies agreed within 0.13 meV per atom in nine of ten, but about one magnetic run in fifty ended in another state."}, "notes": ["A learned potential took the relaxation's first steps, and DFT finished it. No distortion of lower symmetry was looked for, except any that an order of spins or orbitals brings, so the crystal may be unstable against one.", "The values with spin–orbit coupling rest on a further run, with no atom moved. All the others leave it out. In our tests on six compounds, our DFT code and VASP differed by 0.01 eV per atom on average in the coupling's effect on the formation energy.", "The hull is built from a list of measured and predicted phases of these elements, in the same method. Most of those were relaxed by a learned potential and then loosely by DFT, which in a few left the potential's cell as it was.", "In our tests the cohesive energies of 22 transition metals missed by 0.4 eV per atom on average, and a compound carries its elements' errors in proportion.", "The states at the Fermi level are averaged over about 0.1 eV.", "A label such as Au1 counts that element's sites, in the structure's order.", "The formation energy is relative to hcp Mg, fcc Au and fcc Al.", "Our list of phases has no other structure of this formula, so none was compared."], "values": {"formation_energy_eV_per_atom": -0.466, "energy_above_hull_meV_per_atom": 6, "cohesive_energy_eV_per_atom": 3.48, "band_gap_eV": 0.0, "states_at_fermi_level_per_eV_per_atom": 0.25, "unenhanced_sommerfeld_coefficient_mJ_per_K2_per_mol_of_atoms": 0.59, "density_g_per_cm3": 12.95, "volume_Å3_per_atom": 17.0, "magnetic_order": "none", "formation_energy_with_spin_orbit_eV_per_atom": -0.478, "band_gap_with_spin_orbit_eV": 0.0, "states_at_fermi_level_with_spin_orbit_per_eV_per_atom": 0.25, "dimensions_of_bonding": 3, "is_polar": false, "nearest_neighbours_Å": {"Au–Al": 2.65, "Mg–Au": 2.81}, "neighbours": {"Mg": "10 Au at 2.81 to 2.89 Å and 2 Al at 3.25 Å", "Au1": "2 Al at 2.81 Å, 4 Mg at 2.86 Å and 6 Au (2 at 2.95 and 4 at 3.02 Å) [cuboctahedron]", "Au2": "2 Al at 2.65 Å, 4 Mg at 2.81 to 2.89 Å and 7 Au at 3.00 to 3.16 Å", "Au3": "1 Al at 2.67 Å, 4 Mg (2 at 2.82 and 2 at 2.89 Å) and 7 Au at 2.83 to 3.16 Å", "Al": "8 Au (4 at 2.65, 2 at 2.67 and 2 at 2.81 Å) and 4 Mg at 3.25 Å [distorted cuboctahedron]"}, "shortest_distances_of_other_pairs_Å": {"Mg–Mg": 3.7}, "lowest_mixture_of_other_formulas": [{"formula": "Mg2Au6Al", "space_group": "P4_2/mnm", "share_of_atoms": 0.675, "formation_energy_eV_per_atom": -0.443, "structure_is_from": "Alexandria"}, {"formula": "MgAu2Al", "space_group": "P6_3/mmc", "share_of_atoms": 0.2, "formation_energy_eV_per_atom": -0.532, "structure_is_by_analogy": true}, {"formula": "Mg2Au3", "space_group": "I4/mmm", "share_of_atoms": 0.125, "formation_energy_eV_per_atom": -0.533, "structure_is_from": "Alexandria"}], "energy_above_that_mixture_meV_per_atom": 6}, "structure": {"cell": {"a": 5.628, "b": 11.144, "c": 4.337}, "sites": [["Mg", "4g", 0.1759, 0.1424, 0], ["Au", "2b", 0, 0, 0.5], ["Au", "4g", 0.183, 0.3994, 0], ["Au", "4h", 0.0656, 0.7374, 0.5], ["Al", "2d", 0, 0.5, 0.5]], "relaxed_in": "r²SCAN", "before_relaxation": {"source": "a calculated one from the Alexandria database", "space_group": "Pbam", "cell": {"a": 5.702, "b": 11.12, "c": 4.415}, "sites": [["Mg", "4g", 0.1635, 0.1408, 0], ["Au", "2b", 0, 0, 0.5], ["Au", "4g", 0.17, 0.3966, 0], ["Au", "4h", 0.0843, 0.7386, 0.5], ["Al", "2d", 0, 0.5, 0.5]]}}, "notes_on_the_results": {"notes": ["The relaxed crystal is itself among the listed phases, one from Alexandria.", "No lower state came from starting with parallel spins."]}, "run_times": {"relaxation_and_ground_state": ["The learned potential PET-MAD, first guess at the structure, which DFT may not use (16 atoms): 14 s on 4 vCPUs (AMD EPYC).", "Our DFT code, r²SCAN single point, 2 runs (16 atoms): 17 s (120 k-points, light settings) and 29 s (32 k-points, spin-polarised) on 4 vCPUs (AMD EPYC).", "Our DFT code, r²SCAN single point, 3 runs (16 atoms): from 10 s (120 k-points, spin-polarised, light settings) to 12 s (336 k-points) on 16 vCPUs (AMD EPYC), summing to 33 s.", "Our DFT code, r²SCAN relaxation, 2 runs (16 atoms): 15 s (168 k-points, 6 steps) and 19 s (336 k-points, 4 steps) on 16 vCPUs (AMD EPYC).", "Our DFT code, r²SCAN single point with band energies (16 atoms, 180 k-points, bands at 177 k-points): 23 s on 16 vCPUs (AMD EPYC).", "Our DFT code, r²SCAN single point with density of states (16 atoms, 64 k-points, 512-point k-mesh for the density of states): 10 s on 16 vCPUs (AMD EPYC).", "Our DFT code, r²SCAN+SOC single point with density of states (16 atoms, 64 k-points, 512-point k-mesh for the density of states): 46 s on 16 vCPUs (AMD EPYC).", "Together these used 43 vCPU-minutes."]}}